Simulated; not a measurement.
{"formula": "PtGaO4", "space_group": "I4_1md", "property": "Bader charges", "method": {"name": "r²SCAN, with Bader's analysis of the density", "program": "our DFT code", "known_error": "In our tests on over 100 crystals, our DFT code's and VASP's mean charges of an element differed by 0.01 e in the median, and by about 0.3 e at most, in perchlorates, where our DFT code's match a calculation with all the electrons."}, "notes": ["Sites are numbered by element in the order of the structure's list, and are given only where an element's atoms differ by 0.05 e or more.", "A Bader charge is not an oxidation state: in a salt it's usually smaller, and in an alloy it also counts how the atoms share the space.", "Our own script averages the atoms' charges, and gives any maximum of the density on a bond between two like atoms of a non-metal or metalloid to those atoms.", "Electrons between the atoms, as in an electride, count as an atom's unless the density has a maximum there.", "The values leave out spin–orbit coupling.", "The remaining notes are on the crystal's structure and ground state.", "Without a U, r²SCAN can turn an insulating oxide or halide with moments into a metal.", "r²SCAN can give a metal moments that are too large, or that the real one lacks, and can choose the wrong order."], "structure": {"cell": {"a": 6.37, "c": 6.157}, "sites": [["Pt", "4a", 0, 0, 0], ["Ga", "4a", 0, 0, 0.4854], ["O", "8b", 0, 0.3043, 0.4951], ["O", "8b", 0, 0.3068, 0.9935]], "relaxed_in": "r²SCAN", "starting_structure": "a calculated one from the Alexandria database"}, "values": {"mean_charges_e": {"Pt": 1.88, "Ga": 2.05, "O": -0.98}, "charges_of_unlike_sites_e": {"O1": -1.05, "O2": -0.92}, "mean_basin_volumes_Å3": {"Pt": 11.7, "Ga": 6.9, "O": 11.0}}, "ground_state": {"method": "r²SCAN", "program": "our DFT code", "energy_above_hull_meV_per_atom": 34, "magnetic_order": "ferromagnetic"}, "notes_on_the_results": {"notes": ["The remaining notes are on the crystal's structure and ground state.", "Spin–orbit coupling takes the ground state's density of states at the Fermi level from 0.14 to 0.20 per eV per atom."]}, "run_times": {"this_property": ["Our DFT code, r²SCAN single point with Bader charges (12 atoms, 768 k-points, spin-polarised): 31 s on 16 vCPUs (AMD EPYC)."]}}